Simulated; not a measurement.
{"formula": "Ba2Mn2Bi2O", "space_group": "P6_3/mmc", "property": "phonon spectrum", "method": {"name": "harmonic phonons by finite displacements in r²SCAN+rVV10", "program": "The DFT code for the forces and phonopy 4.13 for the interpolation, with our own scripts for the force constants and sums", "known_error": "In our tests of r²SCAN on magnetic insulators, mostly with a U, the highest optical frequency at Γ, without any longitudinal shift, was typically 1% from the measured one and at worst 35% (17 crystals), and the entropy, which lacks the spins' part, up to 22% too low (4)."}, "notes": ["The force constants are from frozen waves at 6 distinct wavevectors, on a superlattice that is at least 9 Å across. One 10.5 Å across wasn't run, since it might have passed our limits on one calculation's memory, time or number of runs.", "Its magnetic state has less symmetry than its space group, as has any distortion that comes with it, which can split modes, and where it makes two kinds of one named point, the softer is listed.", "On a superlattice under 10 Å across the displacements may be off by 5% or more, since it has few of the long waves on which they rest.", "The sums over the modes are given whether or not the crystal survives to each temperature, and leave out anharmonicity, thermal expansion and the spins' part.", "An instability between the calculated wavevectors could be missed, as could a weak one to a uniform strain.", "The Debye temperature is that of a Debye spectrum with the same mean frequency, and can lie far from the usual one, which rests on the sound waves.", "The dispersion's lines are in the reciprocal axes of the conventional cell, and run from Γ up to the wave that doubles the primitive cell. A point with * is interpolated, which is least sure for the lowest branches, and can make a real mode imaginary. On a superlattice under 10 Å across, a low mode with * can be off by half or more, as one was in our test of HfVGe. The moments make some equivalent directions unlike. Each line is only one of those, and its indices don't say which. Without the LO–TO splitting, its longitudinal modes may be too low at ζ = 0, and any interpolated point is less sure.", "The vibrations are calculated without spin–orbit coupling, which can shift them with such heavy atoms.", "The remaining notes are on the crystal's structure and ground state.", "Without spin–orbit coupling, the gap in r²SCAN+rVV10 of a compound of Pb, Bi or Po can be far wider than the real one, as it is in PbTe and Bi₂Te₃.", "With spin–orbit coupling a gap in r²SCAN+rVV10 is usually too narrow, so it needn't be nearer the real one than the gap without.", "r²SCAN+rVV10 can choose the wrong magnetic order, or give one to a crystal that really has none."], "caution": "Some of these results are doubtful; see the notes after them.", "values": {"has_imaginary_modes": false, "highest_frequency_cm-1": 624, "optical_frequencies_at_gamma_cm-1": [33, 33, 39, 39, 45, 52, 59, 60, 70, 70, 71, 79, 79, 88, 88, 91, 91, 91, 97, 104, 114, 140, 142, 166, 166, 169, 169, 170, 170, 172, 172, 234, 234, 241, 241, 243, 243, 582, 619], "frequencies_at_zone_boundary_cm-1": {"A": [18, 18, 18, 18, 26, 26, 51, 51, 51, 51, 65, 65, 75, 75, 75, 75, 90, 90, 90, 90, 97, 97, 114, 114, 142, 142, 166, 166, 169, 169, 170, 170, 172, 172, 234, 234, 241, 241, 243, 243, 619, 619], "M": [43, 50, 51, 51, 54, 61, 64, 66, 67, 68, 74, 77, 79, 83, 86, 88, 88, 90, 92, 94, 98, 100, 100, 103, 134, 134, 164, 164, 166, 168, 168, 168, 178, 180, 238, 238, 238, 238, 275, 277, 554, 556], "L": [45, 45, 50, 50, 61, 61, 62, 62, 67, 67, 78, 78, 79, 79, 87, 87, 91, 91, 92, 92, 99, 99, 102, 102, 134, 134, 164, 164, 167, 167, 168, 168, 179, 179, 238, 238, 238, 238, 276, 276, 555, 555]}, "dispersion_cm-1": {"(ζ, 0, 0)": {"ζ = 0": [0, 0, 0, 33, 33, 39, 39, 45, 52, 59, 60, 70, 70, 71, 79, 79, 88, 88, 91, 91, 91, 97, 104, 115, 140, 142, 166, 166, 169, 169, 170, 170, 172, 172, 234, 234, 241, 241, 243, 243, 582, 619], "ζ = 1/4*": [30, 37, 40, 43, 44, 47, 54, 59, 62, 63, 69, 72, 74, 81, 82, 87, 87, 88, 91, 92, 94, 100, 103, 104, 135, 135, 165, 166, 168, 168, 171, 172, 175, 176, 235, 235, 241, 241, 260, 261, 566, 594], "ζ = 1/2": [44, 50, 51, 52, 54, 61, 65, 65, 67, 68, 74, 77, 79, 83, 86, 88, 88, 90, 91, 93, 97, 99, 100, 102, 134, 134, 164, 164, 167, 168, 169, 171, 180, 182, 237, 237, 240, 240, 276, 279, 558, 559]}, "(ζ, ζ, 0)": {"ζ = 0": [0, 0, 0, 33, 33, 39, 39, 45, 52, 59, 60, 70, 70, 71, 79, 79, 88, 88, 91, 91, 91, 97, 104, 115, 140, 142, 166, 166, 169, 169, 170, 170, 172, 172, 234, 234, 241, 241, 243, 243, 582, 619], "ζ = 1/3*": [47, 50, 55, 57, 57, 58, 65, 71, 75, 75, 76, 79, 81, 85, 85, 86, 89, 89, 89, 93, 94, 95, 101, 101, 133, 133, 166, 166, 167, 168, 171, 171, 178, 179, 239, 239, 258, 260, 261, 261, 546, 557], "ζ = 1/2": [44, 50, 51, 52, 54, 61, 65, 65, 67, 68, 74, 77, 79, 83, 86, 88, 88, 90, 91, 93, 97, 99, 100, 102, 134, 134, 164, 164, 167, 168, 169, 171, 180, 182, 237, 237, 240, 240, 276, 279, 558, 559]}, "(0, 0, ζ)": {"ζ = 0": [0, 0, 0, 33, 33, 39, 39, 45, 52, 59, 60, 70, 70, 71, 79, 79, 88, 88, 91, 91, 91, 97, 104, 115, 140, 142, 166, 166, 169, 169, 170, 170, 172, 172, 234, 234, 241, 241, 243, 243, 582, 619], "ζ = 1/4*": [9, 9, 14, 27, 27, 37, 44, 44, 56, 57, 59, 70, 72, 72, 78, 78, 89, 89, 90, 91, 94, 97, 108, 116, 140, 142, 166, 166, 169, 169, 170, 170, 172, 172, 234, 234, 241, 241, 243, 243, 597, 623], "ζ = 1/2": [18, 18, 18, 18, 26, 26, 51, 51, 51, 51, 65, 65, 75, 75, 75, 75, 90, 90, 90, 90, 97, 97, 114, 114, 142, 142, 166, 166, 169, 169, 170, 170, 172, 172, 234, 234, 241, 241, 243, 243, 619, 619]}}, "density_of_states": {"bin_width_cm-1": 40, "percent_of_modes": [3, 28, 26, 5, 19, 5, 9, 0, 0, 0, 0, 0, 0, 2, 2, 0]}, "mean_frequency_cm-1": 144, "mean_frequency_by_element_cm-1": {"Ba": 86, "Mn": 171, "Bi": 75, "O": 340}, "debye_temperature_of_the_mean_frequency_K": 275, "widest_gap_cm-1": 267, "branch_groups": [{"branches": 24, "range_cm-1": [0, 116], "kinetic_energy_percent": {"Ba": 47, "Bi": 46}}, {"branches": 2, "range_cm-1": [132, 142], "kinetic_energy_percent": {"Mn": 74, "Bi": 11}}, {"branches": 8, "range_cm-1": [164, 182], "kinetic_energy_percent": {"Mn": 84}}, {"branches": 6, "range_cm-1": [234, 279], "kinetic_energy_percent": {"O": 63, "Mn": 34}}, {"branches": 2, "range_cm-1": [546, 624], "kinetic_energy_percent": {"O": 90}}], "zero_point_energy_meV_per_atom": 26.7, "vibrational_free_energy_meV_per_atom": {"50 K": 25, "100 K": 19, "200 K": -7, "298 K": -44, "600 K": -201, "1000 K": -468}, "vibrational_entropy_J_per_K_mol_atoms": {"50 K": 7.1, "100 K": 17.4, "200 K": 31.6, "298 K": 40.8, "600 K": 57.7, "1000 K": 70.3}, "isochoric_heat_capacity_J_per_K_mol_atoms": {"50 K": 11.3, "100 K": 18.1, "200 K": 22.3, "298 K": 23.6, "600 K": 24.6, "1000 K": 24.8}, "isochoric_specific_heat_at_298_K_J_per_g_K": 0.201, "mean_on_site_force_constant_N_per_m": {"Ba": 68, "Mn": 111, "Bi": 83, "O": 132}, "rms_displacement_along_one_axis_at_298_K_Å": {"Ba": 0.106, "Mn": 0.104, "Bi": 0.102, "O": 0.108}, "rms_displacement_along_one_axis_at_0_K_Å": {"Ba": 0.04, "Mn": 0.047, "Bi": 0.036, "O": 0.063}, "rms_displacement_by_axis_at_298_K_Å": {"Ba": {"c": 0.104, "perpendicular to c": 0.107}, "Mn": {"c": 0.095, "perpendicular to c": 0.108}, "Bi": {"c": 0.109, "perpendicular to c": 0.098}, "O": {"c": 0.093, "perpendicular to c": 0.115}}}, "structure": {"cell": {"a": 4.787, "c": 19.991}, "sites": [["Ba", "2a", 0, 0, 0], ["Ba", "2b", 0, 0, 0.25], ["Mn", "4f", "1/3", "2/3", 0.1522], ["Bi", "4f", "1/3", "2/3", 0.6137], ["O", "2c", "1/3", "2/3", 0.25]], "relaxed_in": "r²SCAN+rVV10", "starting_structure": "a measured one from the Crystallography Open Database"}, "ground_state": {"method": "r²SCAN+rVV10", "program": "dft", "energy_above_hull_meV_per_atom": 0, "magnetic_order": "antiferromagnetic"}, "notes_on_the_results": {"notes": ["No Born charges could be had, so the LO–TO splitting is left out near Γ, and the top of each band of modes may be too low. So may the highest frequency, and any gap between the bands may be too wide or not be real.", "The zone's boundary is listed only where a wave doubles the cell. The softest mode there has 52% of its kinetic energy on Bi, 33% on Ba and 14% on Mn, and moves the atoms mostly perpendicular to c.", "The forces are those of its calculated antiferromagnetic order at 0 K.", "The remaining notes are on the crystal's structure and ground state.", "In its magnetic order, a distortion strains the crystal by up to 0.4% and shifts atoms by up to 0.02 Å, which is averaged out in the structure that is given.", "The ground state's band edges weren't searched for again with spin–orbit coupling, so its gap with that may be too wide."]}, "run_times": {"this_property": ["r²SCAN+rVV10 single point, 63 runs (spin-polarised): from 1.7 min (28 atoms, 96 k-points) to 9.4 min (56 atoms, 48 k-points) on 16 vCPUs (AMD EPYC), summing to 5.2 h.", "PBEsol+U single point (28 atoms, 18 k-points, spin-polarised): 37 s on 4 vCPUs (AMD EPYC).", "PBEsol+U single point, 2 runs (28 atoms, spin-polarised): 26 s (48 k-points) and 28 s (64 k-points) on 16 vCPUs (AMD EPYC).", "PBEsol+U relaxation (28 atoms, 24 k-points, spin-polarised, 5 steps): 29 s on 16 vCPUs (AMD EPYC).", "PBEsol+U single point with band energies, 2 runs (28 atoms, 48 k-points, spin-polarised): 36 s (bands at 15 k-points) and 87 s (bands at 57 k-points) on 16 vCPUs (AMD EPYC).", "PBEsol+U DFPT permittivity and Born charges with their ground state, 2 runs (28 atoms, spin-polarised): 20 min (30 k-points, 144-point k-mesh for the field's response in a reduced basis) and 53 min (120 k-points) on 32 vCPUs (AMD EPYC).", "phonopy, phonon spectrum and thermal properties from given force constants (14 atoms): 2 s on 4 vCPUs (Intel Xeon).", "phonopy, phonon density of states from given force constants (14 atoms): 1 s on 4 vCPUs (Intel Xeon).", "phonopy, phonon dispersion from given force constants (14 atoms): 1 s on 4 vCPUs (Intel Xeon).", "Together these used 123 vCPU-hours."]}}